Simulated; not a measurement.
{"formula": "ZnS", "space_group": "P3m1", "property": "refractive index and optical absorption", "method": {"name": "r²SCAN by independent particles, moved to HSE06's gap, without excitons, local fields, phonons or spin–orbit coupling", "program": "dft", "known_error": "In our tests on 54 crystals with direct gaps over 1.2 eV, it missed the refractive index measured below the gap by 3% on average, while Abbe numbers were about a quarter too high, and absorption near the edge was often only half the measured."}, "notes": ["The onsets share the error of HSE06's gap. In our tests on 150 semiconductors to which it gave 1 to 4 eV, HSE06 missed the measured gap by 0.3 eV on average, and was up to about 1 eV too narrow in ionic ones.", "The remaining notes are on the crystal's structure and ground state.", "The gap in r²SCAN is typically 20 to 30% too narrow, by our tests."], "structure": {"cell": {"a": 3.81, "c": 74.732}, "sites": [["Zn", "1a", 0, 0, 0], ["Zn", "1a", 0, 0, 0.0834], ["Zn", "1a", 0, 0, 0.2083], ["Zn", "1a", 0, 0, 0.2917], ["Zn", "1a", 0, 0, 0.4166], ["Zn", "1a", 0, 0, 0.5833], ["Zn", "1a", 0, 0, 0.75], ["Zn", "1a", 0, 0, 0.8334], ["Zn", "1b", "1/3", "2/3", 0.0417], ["Zn", "1b", "1/3", "2/3", 0.1667], ["Zn", "1b", "1/3", "2/3", 0.3333], ["Zn", "1b", "1/3", "2/3", 0.4583], ["Zn", "1b", "1/3", "2/3", 0.5417], ["Zn", "1b", "1/3", "2/3", 0.6666], ["Zn", "1b", "1/3", "2/3", 0.7917], ["Zn", "1b", "1/3", "2/3", 0.9167], ["Zn", "1c", "2/3", "1/3", 0.125], ["Zn", "1c", "2/3", "1/3", 0.25], ["Zn", "1c", "2/3", "1/3", 0.375], ["Zn", "1c", "2/3", "1/3", 0.5], ["Zn", "1c", "2/3", "1/3", 0.6249], ["Zn", "1c", "2/3", "1/3", 0.7083], ["Zn", "1c", "2/3", "1/3", 0.875], ["Zn", "1c", "2/3", "1/3", 0.9584], ["S", "1a", 0, 0, 0.0522], ["S", "1a", 0, 0, 0.1771], ["S", "1a", 0, 0, 0.2605], ["S", "1a", 0, 0, 0.3854], ["S", "1a", 0, 0, 0.5521], ["S", "1a", 0, 0, 0.7187], ["S", "1a", 0, 0, 0.8021], ["S", "1a", 0, 0, 0.9688], ["S", "1b", "1/3", "2/3", 0.0104], ["S", "1b", "1/3", "2/3", 0.1354], ["S", "1b", "1/3", "2/3", 0.3021], ["S", "1b", "1/3", "2/3", 0.427], ["S", "1b", "1/3", "2/3", 0.5104], ["S", "1b", "1/3", "2/3", 0.6353], ["S", "1b", "1/3", "2/3", 0.7604], ["S", "1b", "1/3", "2/3", 0.8854], ["S", "1c", "2/3", "1/3", 0.0938], ["S", "1c", "2/3", "1/3", 0.2187], ["S", "1c", "2/3", "1/3", 0.3438], ["S", "1c", "2/3", "1/3", 0.4687], ["S", "1c", "2/3", "1/3", 0.5937], ["S", "1c", "2/3", "1/3", 0.6771], ["S", "1c", "2/3", "1/3", 0.8438], ["S", "1c", "2/3", "1/3", 0.9272]], "relaxed_in": "r²SCAN", "starting_structure": "a calculated one from the Materials Project"}, "values": {"refractive_index_at_long_wavelengths": 2.28, "electronic_permittivity": 5.21, "refractive_index_at_589_nm": 2.37, "birefringence_at_long_wavelengths": 0.005, "birefringence_at_589_nm": 0.005, "abbe_number": 20, "onset_of_direct_absorption_at_1_per_μm_eV": 3.42, "onset_above_band_gap_eV": 0.03, "onset_of_direct_absorption_at_10_per_μm_eV": 4.61, "direct_absorption_at_589_nm_per_μm": 0, "efficiency_of_an_ideal_solar_cell_0.5_μm_thick_by_direct_absorption_percent": 1.6}, "measured": ["Measured on ZnS (phase not stated): electronic permittivity 5.1.", "Measured on ZnS (phase not stated): electronic permittivity 5.07 (300 K).", "Measured on ZnS (phase not stated): electronic permittivity 5.13 (single crystal, square of refractive index extrapolated to long wavelength, prism refraction).", "Measured on ZnS (zincblende, F-43m): refractive index 2.37 (average index).", "Measured on ZnS (zincblende, F-43m): refractive index 2.3.", "Measured on ZnS (F-43m): refractive index 2.364 (at 600 nm, minimum deviation in a prism).", "Measured on ZnS (wurtzite, P63mc): size of the birefringence 0.004 (single crystal, at 1400 nm)."], "ground_state": {"method": "r²SCAN", "program": "dft", "energy_above_hull_meV_per_atom": 0, "magnetic_order": "none"}, "notes_on_the_results": {"notes": ["Every transition is moved up by 0.67 eV, which makes the least direct gap 3.39 eV, as in HSE06. That is also its band gap.", "The transition across r²SCAN's least direct gap, at Γ, is allowed: its Kane energy 2|p|²/m is 11.11 eV, as a mean over polarisations. That is summed over the 7 transitions within about 0.03 eV of the lowest.", "The polarisations' onsets lie close together: their spread, from where one reaches 1 per μm to where all do, is 0.02 eV.", "Up to 10 eV, the mean ε₂, smoothed by 0.1 eV, has peaks of 14 at 7.1 eV and 8.9 at 8.8 eV."]}, "run_times": {"this_property": ["HSE06 single point (48 atoms, 25 k-points): 90 s on 32 vCPUs (Intel Xeon).", "r²SCAN single point with independent-particle optics (48 atoms, 64 k-points, 397 bands, k·p interpolation between the k-points): 62 s on 16 vCPUs (AMD EPYC).", "r²SCAN single point with independent-particle optics (48 atoms, 64 k-points, 1 k-point for the optics, 85 empty bands): 53 s on 16 vCPUs (AMD EPYC).", "Together these used 79 vCPU-minutes."]}}